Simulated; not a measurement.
{"formula": "CaSiO3", "space_group": "C2/c", "property": "point defect", "of": {"defect": "interstitial H"}, "method": {"name": "r²SCAN supercell at one k-point, searched from several starting structures in PBEsol, corrected for its size, and set against HSE06's band edges", "program": "VASP 6.6.1, with our DFT code for the band edges and the permittivity, and pydefect 0.10.1 for the correction", "known_error": "Hydrogen's levels were 0.07 eV from measured ones on average in eight semiconductors, though in wide gaps it came out deep where a shallow state is also seen; formation energies were 0.5 eV off for Schottky and Frenkel pairs, nearly all in halides, and a like calculation of neutral oxygen vacancies was 0.8 eV off."}, "notes": ["Charges from +1 to −1 were calculated, in a supercell of 90 atoms whose images lie 10.5 Å apart. There, at one mean-value k-point, away from Γ, VASP relaxed eleven defect structures with PBEsol, and then, with r²SCAN, the best at each charge that the defect held. A relaxation stops, often at its first step in the second functional, once it is predicted to gain under 4 meV more in the first or 8 meV in the second, and that gain is counted. One that runs out of steps may have up to 50 meV left. The size correction (after Kumagai and Oba) uses a static permittivity of 7.6 to 10.4 by axis.", "Only its likeliest places were calculated, so a lower one may have been missed. Only the nearest neighbours are listed, so longer bonds may be left out. HSE06 often makes so wide a gap too narrow, by a few tenths of an eV or, in the widest, by over 2 eV, so levels may lie further from one edge or both than is given, and one just inside the true gap may be missed. The edges' error also passes into the formation energies of charged states, and of those with a shallow or localised carrier.", "The remaining notes are on the crystal's structure and ground state.", "A real form can lie above another if it is made at high pressure or temperature. DFT can also misrank two forms, as r²SCAN puts rutile above anatase, and hcp Co above bcc.", "The gap in r²SCAN is typically 20 to 30% too narrow, by our tests."], "caution": "The crystal's structure or ground state is in some doubt; see the notes after the results.", "values": {"host_band_gap_eV": 6.54, "stable_charges": [1, -1], "transition_levels": [{"charges": "+1/-1", "above_valence_band_eV": 4.24, "below_conduction_band_eV": 2.3}], "formation_energy_with_fermi_level_at_valence_band_top_eV": {"+1": -2.2, "0": 2.98, "-1": 6.27}, "formation_energy_with_fermi_level_in_mid_gap_eV": 1.07, "growth_for_these_energies": {"favours_the_defect": "most", "chemical_potentials_from_elements_at_0_K_eV": {"H": -0.71}, "in_equilibrium_with": ["H₂ gas at 1000 K and 1 bar"]}}, "structure": {"cell": {"a": 11.806, "b": 6.846, "c": 10.513, "beta": 111.26}, "sites": [["Ca", "4c", 0.25, 0.25, 0], ["Ca", "8f", 0.0869, 0.2407, 0.499], ["Si", "4e", 0, 0.8407, 0.25], ["Si", "8f", 0.1281, 0.4528, 0.2447], ["O", "4e", 0, 0.3581, 0.25], ["O", "8f", 0.0499, 0.0558, 0.8948], ["O", "8f", 0.1116, 0.3061, 0.7477], ["O", "8f", 0.1277, 0.4043, 0.096], ["O", "8f", 0.2293, 0.3989, 0.3876]], "relaxed_in": "r²SCAN", "starting_structure": "a measured one from the Crystallography Open Database"}, "ground_state": {"method": "r²SCAN", "program": "our DFT code", "energy_above_hull_meV_per_atom": 17, "magnetic_order": "none"}, "notes_on_the_results": {"notes": ["Aligned by the mean electrostatic potential, HSE06's valence-band top lies 0.79 eV below r²SCAN's, and its conduction-band bottom 0.30 eV above r²SCAN's, whose gap is 5.45 eV with the supercell's settings. Unless it is said below, a deep level stays put while those edges move, so its depth changes by that edge's shift.", "The level (+1/−1) takes more than one electron at once (negative U), and there the charge 0 lies 0.95 eV higher.", "At a charge of +1, it has 1 O at 1.02 Å. At a charge of −1, it has 1 Si at 1.57 Å.", "H₂ is taken as no richer than at 1000 K and 1 bar, and all else is at 0 K. Steam and hydrogen's other gaseous compounds are counted only as solids at 0 K, so in a crystal that hydrogen reduces easily the true formation energy is higher. With the Fermi level less than 2.20 eV above the valence-band top, or less than 0.27 eV below the conduction-band bottom, its energy is below zero, so it would form until it had pushed the Fermi level back.", "The remaining notes are on the crystal's structure and ground state.", "The crystal lies 17 meV per atom above another structure of this formula, a measured one (COD 9005777) in space group P-1."]}, "run_times": {"this_property": ["Our DFT code, r²SCAN single point (30 atoms, 24 k-points): 11 s on 4 vCPUs (AMD EPYC).", "Our DFT code, HSE06 single point with band energies (30 atoms, 15 k-points, bands at 1 k-point): 64 s on 16 vCPUs (AMD EPYC).", "Our DFT code, r²SCAN single point with band energies (30 atoms, 63 k-points, bands at 4 k-points): 11 s on 16 vCPUs (AMD EPYC).", "Our DFT code, r²SCAN DFPT Γ-point phonons, permittivity and Born charges with their ground state (30 atoms, 24 k-points, further k-points of its own for the field's response): 6 s on one H100 GPU.", "pydefect, finite-size charge corrections, 11 runs: 2 to 4 s each on 4 vCPUs, summing to 29 s.", "Its runs, timed or not, include those on the perfect crystal, and any on an element, but not those behind its hull of competing phases."]}}